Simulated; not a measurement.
{"formula": "Fe5Al8", "space_group": "I-43m", "property": "dilute substitutional solute", "of": {"solute": "P"}, "method": {"name": "r²SCAN supercell, relaxed in a fixed cell and corrected for its strain", "program": "dft", "known_error": "In pure non-magnetic metals, plain r²SCAN missed 22 measured heats of solution by 0.13 eV on average and up to 0.5, 32 changes of volume by 0.6 Å³ and up to 3.8, with transition metals' the worst, and 18 bindings with a vacancy by 0.07 eV and up to 0.2, and all three heats at saturation were 0.3 to 0.7 eV too high; no compound was checked; no magnet was checked in this functional."}, "notes": ["One atom of P took the place of one of Al or Fe in an antiferromagnetic supercell of 104 atoms that repeats every 12.5 Å, and the atoms were relaxed in the fixed cell. Each of four unlike sites was calculated.", "An element's sites are numbered in the order in which the structure lists them.", "The remaining notes are on the crystal's structure and ground state.", "r²SCAN puts the magnetic metals Cr, Fe and Co too low in energy beside many of their compounds, so one that has been made can seem unstable, most of all where that element is among its competing phases.", "r²SCAN can give a metal moments that are too large, or that the real one lacks, and can choose the wrong order."], "values": {"replaces": "Al", "site": ["Al", "8c", 0.3944, 0.3944, 0.3944], "heat_of_solution_from_its_element_eV": 0.08, "chemical_potential_of_the_replaced_atom_for_that_heat_from_its_element_eV": -0.25, "heat_of_solution_at_saturation_eV": 1.32, "change_of_volume_Å3_per_solute_atom": -2.9}, "structure": {"cell": {"a": 8.81}, "sites": [["Fe", "8c", 0.1688, 0.1688, 0.1688], ["Fe", "12e", 0.3593, 0, 0], ["Al", "8c", 0.3944, 0.3944, 0.3944], ["Al", "24g", 0.1893, 0.1893, 0.4621]], "relaxed_in": "r²SCAN", "starting_structure": "a calculated one from the Materials Project"}, "ground_state": {"method": "r²SCAN", "program": "dft", "energy_above_hull_meV_per_atom": 44, "magnetic_order": "antiferromagnetic"}, "notes_on_the_results": {"notes": ["Its heat of solution on Al1 is 0.08 eV, counted from black P (space group Cmce; measured enthalpies usually start from red P or else from white P, which lies higher). By these energies the host lies above a mixture of other phases, and so can't grow in equilibrium. The conditions that those would set stand in for its growth, with a chemical potential, counted from the element at 0 K, of −0.25 eV for Al. The heat would be 0.54 eV on Al2, 1.27 eV on Fe2 and 1.99 eV on Fe1. At saturation the heat on Al1 is 1.32 eV, with chemical potentials, counted from the elements at 0 K, of −1.24 eV for P and −0.25 eV for Al, in equilibrium with solid FeAl₂ (structure by analogy), solid Fe₃Al₄ (structure by analogy) and solid AlP from the Materials Project. That heat depends on how stable solid FeAl₂ and solid Fe₃Al₄ really are, for which only a predicted structure was used. The higher the heat at saturation, the less dissolves. The host lies 44 meV per atom above its competing phases of other formulas, and is taken as level with them for the chemical potentials, which is a convention: setting them by the host and some of those phases could move a heat by many times that much.", "With the P on Al1, relaxing moves the nearest atoms: 6 Fe by 0.04 Å inwards on average; 6 Al by between 0.23 Å inwards and 0.09 Å outwards. The P ends 0.28 Å off the site, and as nearest neighbours has 6 Fe at 2.41 to 2.61 Å and 6 Al at 2.50 to 2.59 Å. By the cell's stress and the host's bulk modulus, each atom of P would shrink the crystal by 2.9 Å³, or 22% of a mean atom's volume. The P itself has next to no moment. The cell has a net moment of 0.48 μB.", "On Al2 the P would change the volume by −1.3 Å³, and has 6 Fe at 2.36 to 3.49 Å and 7 Al at 2.39 to 3.07 Å. On Fe2 it would change the volume by +1.3 Å³, and has 3 Fe at 2.30 to 2.51 Å and 10 Al at 2.56 to 2.96 Å. On Fe1 it would change the volume by +4.3 Å³, and has 9 Al at 2.51 to 2.68 Å and 3 Fe at 2.62 Å.", "No site between the atoms was calculated. Each cell was relaxed again after the P had been pushed 0.3 Å off its place, so that no symmetry could hold it. That gained no more than 0.02 eV. A lower form may still have been missed. Zero-point motion and the entropy of vibrations are left out."]}, "run_times": {"this_property": ["Choice of a supercell: 2 s on 16 vCPUs (AMD EPYC).", "r²SCAN single point (52 atoms, 250 k-points, spin-polarised): 65 s on 16 vCPUs (AMD EPYC).", "r²SCAN single point, 6 runs (spin-polarised): from 41 s (52 atoms, 250 k-points) to 8.2 min (104 atoms, 5×5×5 k-mesh) on 16 vCPUs (AMD EPYC), summing to 25 min.", "r²SCAN relaxation in a fixed cell, 12 runs (104 atoms, 16 k-points, spin-polarised): from 46 s (4 steps) to 6.5 min (9 steps) on 16 vCPUs, summing to 34 min.", "Together these used 16 vCPU-hours.", "Its runs, timed or not, include those on the perfect crystal, but not any shared ones behind its elements' energies and its competing phases."]}}